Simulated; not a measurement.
{"formula": "Mg3AuIn", "space_group": "C2/m", "property": "optical response and colour of a metal", "method": {"name": "r²SCAN", "program": "dft", "known_error": "In our tests on 21 metals, its reflectance near 633 nm missed the measured one by 4 percentage points in the median, but by 19 to 28 in copper, TiN and AuAl₂, and in an earlier test by 38 in VN."}, "notes": ["The spectrum is that of independent particles, without local fields or spin–orbit coupling. The free electrons' damping isn't calculated, but taken as 0.1 eV. The transitions between bands are smeared by 0.1 eV, and their lifetimes, which would smooth peaks and dips, are left out.", "A reflectance is a flat surface's at normal incidence, and the colour is that of its mirror reflection in daylight. They and ε are means over polarisations. The film is free-standing and has that mean ε, and the sunlight is AM1.5G. The sphere is far smaller than the wavelength, and a value for a range is a mean over photon energy. The dip is the lowest clear local minimum from 390 to 750 nm, and its place is only rough.", "r²SCAN puts the filled d bands of Au too high, so any transitions from them begin too low, in a true metal by some tenths of an eV.", "The lowest plasmon is taken as the first energy at which ε₁ rises through zero with an ε₂ under 2, or under 5 if that zero is sharp. The strongest peak of energy loss can lie far higher. Over 8 eV ε₁ often grazes zero, so the plasmon can be many eV wide, and another zero could have counted. Its energy hasn't been tested against measurement."], "values": {"unscreened_plasma_energy_of_free_electrons_eV": 6.08, "least_unscreened_plasma_energy_over_polarisations_eV": 5.05, "polarisation_of_plasmon_and_onset": "in the direction in which the crystal conducts best", "lowest_plasmon_eV": 10.85, "interband_onset_eV": null, "reflectance_percent": {"450 nm": 76, "550 nm": 73, "633 nm": 68, "650 nm": 67}, "permittivity_at_633_nm": {"ε1": -8.8, "ε2": 26}, "dip_in_reflectance": {"wavelength_nm": 720, "reflectance_percent": 65}, "interband_ε2": {"0.5 eV": 89, "0.75 eV": 48, "1 eV": 33, "1.25 eV": 26, "1.5 eV": 24, "2 eV": 27, "3 eV": 8.7, "5 eV": 2.1}, "plasmonic_quality_−ε1/ε2_at_633_nm": 0.33, "colour_CIELAB": {"L*": 88, "a*": -2, "b*": -2, "C*": 3}, "sunlight_absorbed_by_an_opaque_piece_percent": 26, "daylight_through_a_10_nm_film_percent": 15, "width_of_hyperbolic_range_eV": 0.0, "absorption_of_a_small_sphere_in_water_um2_per_um3": {"400 to 700 nm": 9.7, "700 to 1350 nm": 4.2}, "mean_interband_ε2_from_800_to_2500_nm": 39}, "structure": {"cell": {"a": 10.504, "b": 4.634, "c": 8.848, "beta": 89.75}, "sites": [["Mg", "4i", 0.0972, 0, 0.1479], ["Mg", "4i", 0.1259, 0, 0.5967], ["Mg", "4i", 0.3947, 0, 0.1351], ["Au", "4i", 0.2349, 0, 0.8824], ["In", "4i", 0.408, 0, 0.6272]], "relaxed_in": "r²SCAN", "starting_structure": "a calculated one from the Alexandria database"}, "ground_state": {"method": "r²SCAN", "program": "dft", "energy_above_hull_meV_per_atom": 64, "magnetic_order": "none"}, "notes_on_the_results": {"notes": ["The free electrons' plasma energy is 6.08 eV (7.2 at 36° from c, 5.8 along b and 5.1 at 35° from a). The plasmon is given for light polarised in the direction in which the crystal conducts best. With the transitions between bands, the lowest plasmon lies at 10.85 eV, where that polarisation's ε₁ rises through zero and ε₂, with the free electrons' part, is 0.67.", "For light polarised in the direction in which the crystal conducts best, the ε₂ of the transitions between bands is already over 1 at 0.3 eV, the lowest energy that is looked at, so no onset is given. A clear window, in which it stays under 1 just above the plasmon, is looked for only where the plasmon lies under 5 eV.", "At 633 nm, by axis, ε is −26 + 16i at 40° from c, −0.82 + 29i along b and 0.15 + 34i at 40° from a. Depending on the polarisation, the reflectance runs from 60 to 82%, a contrast of 22 points.", "The absorption of a small sphere of it in water has no strong, clear peak between 0.5 and 5 eV, but rises to 246 μm² per μm³ by 5 eV. The sphere's plasmon needs ε₁ near −3.5 and a small ε₂.", "From 1.67 eV to 1.96 eV, ε₁ is negative for one polarisation and positive for another. But to count as hyperbolic it has to be larger in size than ε₂ in both, and no such range is 0.05 eV wide. Within that stretch it comes nearest at 1.76 eV, where ε is −31 + 20i at 41° from c and 2.6 + 22i along b."]}, "run_times": {"this_property": ["r²SCAN single point with independent-particle optics (10 atoms, 288 k-points, 144-point k-mesh for the optics, 126 bands, k·p interpolation between the k-points): 35 s on 16 vCPUs (Intel Xeon)."]}}